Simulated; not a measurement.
{"formula": "BiCoS", "space_group": "P2_13", "property": "elastic stiffness", "method": {"name": "r²SCAN, from the stresses under strains of about 1% with the atoms relaxed, at 0 K", "program": "dft", "known_error": "In our tests of r²SCAN on semiconductors and insulators without moments, the bulk modulus was typically 6% from the measured one (167 crystals), and the shear modulus 4%, mostly too high (57)."}, "notes": ["The constants are the independent ones, in Voigt's notation.", "The first three moduli are a polycrystal's, as Hill's means of Reuss's and Voigt's bounds, and they give the sound speeds and the Debye temperature. The hydrostatic bulk modulus is a single crystal's, in the limit of zero pressure. The minimum conductivity is Cahill's estimate of what vibrations alone would carry in the same solid fully disordered, at high temperature, and isn't the crystal's.", "An elastically stable crystal can still have unstable vibrations.", "The values leave out spin–orbit coupling.", "The remaining notes are on the crystal's structure and ground state.", "Without spin–orbit coupling, the gap in r²SCAN of a compound of Pb, Bi or Po can be far wider than the real one, as it is in PbTe and Bi₂Te₃.", "With spin–orbit coupling a gap in r²SCAN is usually too narrow, so it needn't be nearer the real one than the gap without."], "caution": "The crystal's structure or ground state is in some doubt; see the notes after the results.", "values": {"bulk_modulus_GPa": 109, "shear_modulus_GPa": 76.8, "young_modulus_GPa": 187, "poisson_ratio": 0.22, "elastically_stable": true, "elastic_constants_GPa": {"C11": 232, "C12": 48.4, "C44": 68.3}, "density_g_per_cm3": 9.43, "hydrostatic_bulk_modulus_GPa": 109, "bulk_modulus_bounds_GPa": [109, 109], "shear_modulus_bounds_GPa": [76.0, 77.6], "universal_anisotropy_index": 0.11, "bulk_over_shear_modulus": 1.43, "young_moduli_along_x_y_z_GPa": [215, 215, 215], "linear_compressibilities_along_x_y_z_per_TPa": [3.05, 3.05, 3.05], "longitudinal_sound_speed_km_per_s": 4.74, "transverse_sound_speed_km_per_s": 2.85, "mean_sound_speed_km_per_s": 3.16, "debye_temperature_K": 361, "minimum_lattice_thermal_conductivity_W_per_m_K": 0.86}, "structure": {"cell": {"a": 5.957}, "sites": [["Bi", "4a", 0.3659, 0.3659, 0.3659], ["Co", "4a", 0.0267, 0.0267, 0.0267], ["S", "4a", 0.6227, 0.6227, 0.6227]], "relaxed_in": "r²SCAN", "starting_structure": "a calculated one from the Alexandria database"}, "ground_state": {"method": "r²SCAN", "program": "dft", "energy_above_hull_meV_per_atom": 157, "magnetic_order": "none"}, "notes_on_the_results": {"notes": ["The remaining notes are on the crystal's structure and ground state.", "Another structure of this formula, one built by analogy with a form of CoSbS, in space group Pbca, lies 16 meV per atom below the crystal."]}, "run_times": {"this_property": ["r²SCAN relaxation in a fixed cell for the elastic constants, 2 runs (12 atoms, 250 k-points, 4 steps): 40 to 70 s each on 16 vCPUs (Intel Xeon)."]}}